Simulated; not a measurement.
{"formula": "FeWO4", "space_group": "P2/c", "property": "electric field gradients and quadrupole couplings", "method": {"name": "r²SCAN+U (U = 2.5 eV on Fe and 3 eV on W)", "program": "dft", "known_error": "In our tests on 74 crystals, none a known magnet or with a U, 83 quadrupole couplings lay typically 10% from the measured ones, but small ones can be far off, and in four salts with nearly degenerate d orbitals Fe's Mössbauer splittings were mostly 1.6 to 3 times too large."}, "notes": ["The gradients are for atoms at rest. Vzz is the tensor's principal value of largest size. A coupling is the size of eQVzz/h, for the isotope's tabulated quadrupole moment Q (Stone, IAEA, INDC(NDS)-0833, 2021). A site's number counts its element's sites in the structure's order.", "Spin–orbit coupling is left out, which can move the gradients at and beside W. In our tests it moved some heavy elements' by next to nothing, and Bi's in Bi₂Se₃ by over half.", "We haven't compared a gradient at W with measurement, so the known error doesn't cover it.", "The gradients are those of the magnetic state, whose order, uneven filling of the orbitals or slight distortion can give a site a gradient or an asymmetry that the structure's symmetry forbids. Where it makes a site's atoms differ, the largest is given. An NQR line leaves out the hyperfine field of that order, which would split it.", "The remaining notes are on the crystal's structure and ground state.", "In our tests on oxides, the gap in r²SCAN with a U missed measured ones by 0.5 eV on average, and was about as often too wide as too narrow.", "r²SCAN+U can choose the wrong magnetic order, or give one to a crystal that really has none."], "caution": "The crystal's structure or ground state is in some doubt; see the notes after the results.", "values": {"sites": {"Fe": {"Vzz_1e21_V_per_m2": 19.0, "asymmetry": 0.04}, "W": {"Vzz_1e21_V_per_m2": 17.9, "asymmetry": 0.53}, "O1": {"Vzz_1e21_V_per_m2": -1.9, "asymmetry": 0.17, "Vzz_axis": "at 86° to its shortest bond (to W)", "isotope": "17O", "quadrupole_coupling_size_MHz": 1.18, "highest_NQR_line_MHz": 0.351}, "O2": {"Vzz_1e21_V_per_m2": -4.08, "asymmetry": 0.46, "Vzz_axis": "at 73° to its shortest bond (to W)", "isotope": "17O", "quadrupole_coupling_size_MHz": 2.53, "highest_NQR_line_MHz": 0.729}}}, "structure": {"cell": {"a": 4.763, "b": 5.686, "c": 4.995, "beta": 90.15}, "sites": [["Fe", "2e", 0, 0.1718, 0.25], ["W", "2f", 0.5, 0.6799, 0.25], ["O", "4g", 0.2456, 0.1247, 0.6069], ["O", "4g", 0.2888, 0.3911, 0.0652]], "relaxed_in": "r²SCAN+U (U = 2.5 eV on Fe and 3 eV on W)", "starting_structure": "a measured one from the Crystallography Open Database"}, "ground_state": {"method": "r²SCAN+U", "program": "dft", "energy_above_hull_meV_per_atom": 0, "magnetic_order": "antiferromagnetic"}, "notes_on_the_results": {"notes": ["By Löwdin's projections, O1's p orbital along the axis of Vzz holds 1.67 electrons, and the two across it 1.64 each on average; O2's p orbital along the axis of Vzz holds 1.74 electrons, and the two across it 1.65 each on average. These counts move charge from anions to cations, so they compare only between sites with like neighbours, and to about 0.03 electron. In our tests an imbalance of under 0.2 electron followed the gradient poorly.", "The remaining notes are on the crystal's structure and ground state.", "One compound that might be among its lowest competing phases, W₈O₂₁ (from the Materials Project, space group Pbam, with 116 atoms in its primitive cell), went uncalculated, so the energy above the hull may be too low.", "The lowest calculated mixture of competing phases rests on the fitted energy of Fe, with which that metal's compounds are usually off by 0.1 eV for each of its atoms, and seldom by over 0.3. Alloys and other metal-rich compounds of Fe are left out in r²SCAN+U, and one of them might lower the mixture.", "The electrons with a U may settle in several states, and this is the lowest that a search found in this cell."]}, "run_times": {"this_property": ["r²SCAN+U single point with electric field gradients (24 atoms, 150 k-points, spin-polarised): 22 s on 16 vCPUs (AMD EPYC).", "r²SCAN+U single point (24 atoms, 150 k-points, spin-polarised): 32 s on 16 vCPUs (AMD EPYC).", "Together these used 14 vCPU-minutes."]}}